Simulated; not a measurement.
{"property": "capture of carriers at a defect's level", "host": "α-quartz SiO₂", "formula": "SiO2", "space_group": "P3_221", "defect": "Al on a site of Si next to N on a site of O", "symbol": "Al_Si–N_O", "level": "(-1/-2)", "series": ["Capture at the levels of Al_Si–N_O in α-quartz SiO₂", "Capture at the (-1/-2) level of Al_Si in α-quartz SiO₂, alone and with a neighbouring defect", "Capture at the (-1/-2) level of N_O in α-quartz SiO₂, alone and with a neighbouring defect"], "method": "Every value is calculated by DFT, and not measured, in our plane-wave PAW DFT code. Each is under its method's name: the screened hybrid HSE06; DD-r²SCAN, which is r²SCAN with a share of 1/ε∞ = 0.417 of unscreened exact exchange; the middle-range hybrid HISS; or plain r²SCAN, whose gap is too narrow. The cell has 144 sites, on r²SCAN's lattice, with one mean-value k-point and smooth cutoffs centred on 510 eV (HSE06 and HISS) and 540 eV (DD-r²SCAN and r²SCAN). Each charge's start came from a search of many sites, shapes and spins in r²SCAN and HSE06, on an earlier build. HSE06 relaxed those starts. To find two states that a downhill path joins, one charge's structure is then given the other charge and relaxed. Each method relaxed both states at those spins, and followed each along the line through the minima, with closed shells kept unpolarised. Lower electronic states were searched for at both minima's structures, and not at the other points. The points take a looser SCF tolerance than the default, which moved a test's energy by under 0.2 meV. Where the carrier leaves its orbital on the defect, the difference of the two curves is extended as a straight line. Levels have Kumagai and Oba's correction (Phys. Rev. B 89, 195205), and count from that method's own band edges. The ions beyond the cell are added, as a second vibration that a point charge displaces, to the relaxation energies, Huang–Rhys factors, light, barriers and cross-sections. Cross-sections follow Alkauskas, Yan and Van de Walle (Phys. Rev. B 90, 075202), on each method's anharmonic curves. All take HSE06's electron–phonon coupling with the bands within 26 meV of the edge, uncorrected for the cell's charge, and a point charge's Sommerfeld factor at HSE06's harmonic mean mass. That analysis is by our own code. There is no spin–orbit coupling, dispersion term, vibrational entropy or narrowing of the gap by vibrations.", "lab_check": {"result": "This kind missed most of the marks that were set before it was compared with measurements. Only its levels passed. The figures are HSE06's, mostly for Si, Ge and GaN, and no gate oxide or silicon nitride was checked.", "levels": "Passed in HSE06 and DD-r²SCAN, and missed in the other two. 55 of 57 were found, and missed by 0.13 eV on average (10% of the gap), and by up to 0.67. DD-r²SCAN's missed by 0.13, HISS's by 0.18 and r²SCAN's by 0.28. Differences within a host missed by 0.14 eV, which is 90% of their mean size, though those over 0.2 eV had the right sign in 93% of pairs. The only three in oxides (Ga₂O₃ and ZnO) were all about 0.4 eV too shallow (34 to 71% of their depth). HSE06's gaps of GaN and AlN are 8% too narrow, and the other hybrids' 5 to 16% too wide. Oxides' gaps may be further off.", "relaxation_energies": "Missed. 20 were too large by 0.17 eV on average (53% of the measured mean), as an offset and not a factor, and the other hybrids' were larger still. In GaN about 0.07 eV of that comes from how the measured ones are defined. Changes within a host were good to 28%, and those over 0.1 eV had the right sign in 96% of pairs. Ten phonon energies were 37% too low, largely as they leave out the ions beyond the cell.", "light": "Missed. All 16 energies were too low, by 0.45 eV on average (17%; DD-r²SCAN's missed by 12% and HISS's by 11%) and by up to 1.3 in ZnO, though changes over 0.2 eV within a host all had the right sign. Ten widths in GaN were within 11% on average, but their order was unreliable.", "cross_sections": "Missed badly. 30 of 44 got a value. The 16 that release under three times their relaxation energy were off by a median factor of 10, and by up to 10⁵. The other 14 were off by a median factor of about 6,000, and by up to 10¹⁰ or more, nearly all too low, as were all 7 at attractive centres.", "barriers": "Missed. The cross-sections' own had a value for only 11, which missed by 0.02 eV on average, or as much as their size. Of the 16 classical barriers on the curves, 8 were under 0.1 eV, and the rest were 0.12 to 2.3 eV. So a high barrier or a small cross-section here doesn't show that the real capture is slow."}, "known_error": "A random sample, of 69 levels of 25 defects, was repeated in HSE06 in a cell about twice as large, at one k-point. In gaps over 2 eV the levels moved by 0.3% of the gap on average, the relaxation energies by 1.5% of their mean and the barriers by 5% of theirs. In narrower gaps those were 1.3%, 7% and 27%, the last mostly in a few cases. Cross-sections typically moved under twofold, but at worst by over 10⁵ (in Ge). By the later, fuller set of those repeats, about one in nine distances between the minima, and one in seven Huang–Rhys factors, moved by 10% or more. Searching 26 crossings in all coordinates changed their barriers by about 20% of their mean, and lowered 5 by over 0.1 eV. In a small cell, VASP's HSE06 repeated 172 sums of the two relaxation energies to 0.3% of their mean in the wider gaps, and to 0.5% in the narrower. In one more it ended in another electronic state, and was 55% higher. A barrier that rests on an extended curve is rough. Searching 61 defects again, with three times the random moves, found a lower state at 7 of their 183 stable charges (4%).", "definitions": "Q is the mass-weighted distance along the straight line from the higher charge's minimum (x = 0) to the lower's (x = 1). A charge's relaxation energy is its energy at the other's structure above its own minimum. Its phonon energy is from the cell's curvature along Q about that minimum, and its Huang–Rhys factor counts the phonons in its relaxation. A barrier on the curves is the least classical energy at which the two states meet, with the carrier at its band's edge. Tunnelling or a crossing off the line can make a real activation energy far lower, and a repulsive centre's field adds to it. Marcus's is (released − λ)²/4λ, for the mean relaxation energy λ, where the two are within twofold. A capture is inverted if it releases more than the final charge's relaxation energy. Light's energies are vertical ones, between the level and that band's edge. They're given where they lie in the gap and both charges keep the carrier on the defect, and don't show that it glows. A width is at half height, for a Gaussian. It takes one vibration along the line for all those in the cell, and so is narrower than they would give wherever soft and stiff ones both take part. A cross-section is for direct capture by many phonons alone, into one final structure, and is the coefficient over √(3kT/m), with the density-of-states mass. It leaves out capture through excited or hydrogen-like states, other vibrations, Auger capture and light, so a real one can be far larger. The carrier is taken to be in its band, though many oxides trap holes by themselves. A host's atom between the sites, with an empty site beside it, has sometimes just swung aside by about 1 Å, with its bonds whole. A small v is a vacancy.", "notes_with_values_in_HSE06_unless_they_name_another_method": ["Some of these results are doubtful; see the notes after them."], "band_gap_eV": {"HSE06": 7.82, "DD-r²SCAN": 10.58, "HISS": 8.97, "r²SCAN": 6.61}, "level_above_valence_band_eV": {"HSE06": 5.58, "DD-r²SCAN": 7.58, "HISS": 6.46, "r²SCAN": 4.69}, "distance_between_the_minima_u½Å": {"HSE06": 2.23, "DD-r²SCAN": 2.18, "HISS": 2.21, "r²SCAN": 2.16}, "longest_move_of_an_atom_Å": {"HSE06": 0.21, "DD-r²SCAN": 0.19, "HISS": 0.2, "r²SCAN": 0.19}, "part_of_each_relaxation_energy_from_ions_beyond_the_cell_eV": 0.33, "states": [{"charge": -1, "net_spin_μB": 1, "structure_in_HSE06": "One Al lies on a 4-fold site of Si, with 3 O at 1.73 Å and 1 N at 1.83 Å. One N lies on a 2-fold site of O, with 1 Si at 1.68 Å and 1 Al at 1.83 Å. Those two atoms are 1.83 Å apart.", "relaxation_energy_eV": {"HSE06": 1.28, "DD-r²SCAN": 1.33, "HISS": 1.33, "r²SCAN": 1.23}, "phonon_energy_meV": {"HSE06": 39, "DD-r²SCAN": 41, "HISS": 41, "r²SCAN": 40}, "Huang_Rhys_factor": {"HSE06": 27.0, "DD-r²SCAN": 27.0, "HISS": 27.0, "r²SCAN": 25.0}}, {"charge": -2, "net_spin_μB": 0, "structure_in_HSE06": "One Al lies on a 4-fold site of Si, with 1 N at 1.75 Å and 3 O at 1.76 to 1.78 Å. One N lies 0.45 Å from a 2-fold site of O, with 1 Si at 1.60 Å and 1 Al at 1.75 Å. Those two atoms are 1.75 Å apart.", "relaxation_energy_eV": {"HSE06": 1.28, "DD-r²SCAN": 1.33, "HISS": 1.33, "r²SCAN": 1.25}, "phonon_energy_meV": {"HSE06": 41, "DD-r²SCAN": 43, "HISS": 42, "r²SCAN": 42}, "Huang_Rhys_factor": {"HSE06": 26.0, "DD-r²SCAN": 26.0, "HISS": 26.0, "r²SCAN": 25.0}}], "electron_capture": {"reaction": "Al_Si–N_O(-1) + e⁻ → Al_Si–N_O(-2)", "centre": "repulsive", "energy_released_eV": {"HSE06": 2.24, "DD-r²SCAN": 3.0, "HISS": 2.52, "r²SCAN": 1.92}, "barrier_on_the_curves_eV": {"r²SCAN": 0.09}, "Marcus's_barrier_eV": {"HSE06": 0.18, "DD-r²SCAN": 0.53, "HISS": 0.27, "r²SCAN": 0.09}, "emitted_light_eV": {"HSE06": 0.96, "DD-r²SCAN": 1.67, "HISS": 1.19, "r²SCAN": 0.67}, "its_width_at_0_K_eV": {"HSE06": 0.66, "DD-r²SCAN": 0.67, "HISS": 0.67}, "absorbed_light_that_frees_the_carrier_eV": {"HSE06": 3.52, "DD-r²SCAN": 4.33, "HISS": 3.84, "r²SCAN": 3.15}, "doubts_on_the_cross_section": "With the coupling at Al_Si–N_O(-1) instead, HSE06 gives 2.4e-23 cm². A point charge overstates the repulsion of so heavy or weakly screened a carrier.", "direct_multiphonon_cross_section_at_300_K_cm²": {"HSE06": 1e-21, "DD-r²SCAN": 1.8e-24, "HISS": 1.8e-22, "r²SCAN": 5.6e-21}, "its_range_among_the_hybrids_in_decades": 2.7, "in_HSE06": {"coupling_eV_per_u½Å": 0.013, "coupling_taken_at": "Al_Si–N_O(-2)", "Sommerfeld_factor_at_300_K": 3.5e-05, "coefficient_at_300_K_cm³_per_s": 1.7e-14, "cross_section_cm²": {"150 K": 2.5e-23, "450 K": 7.6e-21}, "its_activation_energy_near_300_K_eV": 0.13}}, "hole_capture": {"reaction": "Al_Si–N_O(-2) + h⁺ → Al_Si–N_O(-1)", "centre": "attractive", "energy_released_eV": {"HSE06": 5.58, "DD-r²SCAN": 7.58, "HISS": 6.46, "r²SCAN": 4.69}, "barrier_rests_on_an_extended_curve_in": "HSE06 and r²SCAN", "barrier_on_the_curves_eV": {"HSE06": "over 2.5", "DD-r²SCAN": "over 2.5", "HISS": "over 2.5", "r²SCAN": "over 2.5"}, "Marcus's_barrier_eV": {"HSE06": "over 2.5", "DD-r²SCAN": "over 2.5", "HISS": "over 2.5", "r²SCAN": 2.39}, "emitted_light_eV": {"HSE06": 4.3, "DD-r²SCAN": 6.25, "HISS": 5.13, "r²SCAN": 3.45}, "its_width_at_0_K_eV": {"HSE06": 0.66, "DD-r²SCAN": 0.68, "HISS": 0.68, "r²SCAN": 0.65}, "absorbed_light_that_frees_the_carrier_eV": {"HSE06": 6.87, "DD-r²SCAN": 8.91, "HISS": 7.79, "r²SCAN": 5.94}, "doubts_on_the_cross_section": "In HSE06 the capture releases over three times its relaxation energy, where one vibration gives far too little, and other routes usually take over. An attractive centre often captures much faster through its hydrogen-like states.", "direct_multiphonon_cross_section_at_300_K_cm²": {"HSE06": "under 1e-24", "DD-r²SCAN": "under 1e-24", "HISS": "under 1e-24", "r²SCAN": "under 1e-24"}, "in_HSE06": {"coupling_eV_per_u½Å": 0.0051, "coupling_taken_at": "Al_Si–N_O(-1)", "Sommerfeld_factor_at_300_K": 130.0}}, "agreement_between_methods": {"the_level_lies": {"in the gap's upper half": "HSE06, DD-r²SCAN, HISS and r²SCAN"}, "the_lower_barrier_on_the_curves_is": {"the electron's": "HSE06, DD-r²SCAN, HISS and r²SCAN"}, "the_electron's_capture_is": {"inverted": "HSE06, DD-r²SCAN, HISS and r²SCAN"}, "the_hole's_capture_is": {"inverted": "HSE06, DD-r²SCAN, HISS and r²SCAN"}, "range_of_λ_among_the_hybrids_as_percent_of_its_mean": 4}, "atoms_in_HSE06": {"orbital_that_takes_the_carrier": "By Löwdin's projections at x = 0.5 and one k-point, which can make like atoms differ, it has 79% on N1 (mostly p) and 6% on Si1 (mostly p), and 0% on the half of the atoms that is furthest from the defect.", "bonds_and_near_distances_that_change_most_Å_from_-1_to_-2": ["Si1–N1 1.675 → 1.596", "Al1–N1 1.825 → 1.747", "Si1–O5 1.627 → 1.676", "Si1–O4 1.630 → 1.679", "O2–Al1 1.731 → 1.776", "O6–Si1 1.626 → 1.670"], "columns": "atom | place at x = 0, in Å from the defect's middle | move to x = 1, in Å | moments at x = 0 and 1, in μB | Bader charges likewise", "nearest_atoms": ["Al1 | 0.28 -0.81 0.30 | -0.06 0.15 -0.01 | 0.05 0.00 | 2.57 2.56", "N1 | -0.28 0.81 -0.30 | -0.11 0.09 0.15 | 0.78 0.00 | -1.62 -2.32", "Si1 | -1.32 1.24 -1.54 | 0.06 0.01 0.10 | 0.08 0.00 | 3.29 3.25", "O1 | 1.89 -0.64 0.89 | -0.01 0.02 -0.02 | 0.00 0.00 | -1.68 -1.68", "O2 | -0.77 -1.34 1.57 | 0.05 -0.08 0.03 | 0.02 0.00 | -1.67 -1.68", "O3 | 0.27 -1.98 -0.99 | -0.02 0.05 0.03 | 0.00 0.00 | -1.68 -1.68", "O4 | -2.32 2.38 -0.97 | 0.01 0.13 -0.15 | 0.02 0.00 | -1.67 -1.68", "O5 | -0.42 1.80 -2.78 | -0.03 -0.02 -0.03 | 0.03 0.00 | -1.67 -1.69", "O6 | -2.26 0.07 -2.19 | 0.02 0.03 0.03 | 0.00 0.00 | -1.68 -1.68"]}, "curves_in_HSE06": {"columns": "x | Q in u½Å | the cell's energy in eV above its own minimum, of Al_Si–N_O(-1) | of Al_Si–N_O(-2). Brackets mark a point that the curve leaves out, as one charge's electrons are changing their state there or before it, and a dash one that wasn't obtained.", "points": ["-1.72 | -3.84 | 2.596 | 6.261", "-1.26 | -2.80 | 1.395 | 4.463", "-0.81 | -1.82 | 0.595 | 2.977", "-0.39 | -0.86 | 0.137 | 1.790", "0.00 | 0.00 | 0.000 | 0.952", "0.25 | 0.56 | 0.058 | 0.544", "0.50 | 1.11 | 0.233 | 0.245", "0.75 | 1.67 | 0.529 | 0.062", "1.00 | 2.23 | 0.946 | 0.000", "1.38 | 3.07 | 1.808 | 0.144", "1.77 | 3.94 | 2.991 | 0.603", "2.17 | 4.83 | 4.484 | 1.400", "2.59 | 5.77 | (6.294) | 2.596"]}, "host_crystal": {"primitive_cell_Å": ["4.9192 0.0000 0.0000", "-2.4596 4.2602 0.0000", "0.0000 0.0000 5.4160"], "supercell_matrix": [[-2, 1, 0], [-2, -3, 0], [2, 1, 2]], "nearest_image_Å": 13, "means_over_directions_in_r²SCAN": {"optical_permittivity": 2.4, "static_permittivity": 4.5, "mean_longitudinal_optical_phonon_meV": 124}, "masses_of_one_band_and_valley_in_HSE06": {"electron": {"density_of_states": 0.49, "harmonic_mean": 0.49}, "hole": {"density_of_states": 4.2, "harmonic_mean": 3.0}}}, "notes_on_the_results": {"notes_with_values_in_HSE06_unless_they_name_another_method": ["In the search for starts this pair at -1 and -2 lay above its separated parts at every Fermi level, so there it isn't bound, and would last only while they can't move.", "A level that involves a strongly relaxed state can depend on the cell. "]}, "run_times": ["HSE06 relaxation and search for lower electronic states in our DFT code, 3 runs (144 atoms): 17 to 26 s each on one H100.", "HSE06 in our DFT code: both charges' relaxations, the points of both curves, and the searches for lower electronic states (144 atoms): 134 s on one H100.", "HSE06 relaxation of the perfect supercell, and band edges in the primitive cell, in our DFT code (144 atoms): 15 s on one H200.", "HSE06 electron–phonon couplings with the band edges in our DFT code (144 atoms): 119 s on one H100.", "DD-r²SCAN in our DFT code: both charges' relaxations, the points of both curves, and the searches for lower electronic states (144 atoms): 220 s on one H100.", "DD-r²SCAN relaxation of the perfect supercell, and band edges in the primitive cell, in our DFT code (144 atoms): 14 s on one H200.", "HISS in our DFT code: both charges' relaxations, the points of both curves, and the searches for lower electronic states (144 atoms): 252 s on one H100.", "HISS relaxation of the perfect supercell, and band edges in the primitive cell, in our DFT code (144 atoms): 24 s on one H200.", "r²SCAN in our DFT code: both charges' relaxations, the points of both curves, and the searches for lower electronic states (144 atoms): 579 s on 32 vCPUs (Intel Xeon 6975P-C).", "r²SCAN relaxation of the perfect supercell, and band edges in the primitive cell, in our DFT code (144 atoms): 10 s on 32 vCPUs (AMD EPYC)."]}